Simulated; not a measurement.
{"property": "adsorption energy", "adsorbate": "ClF3", "adsorbate_name": "chlorine trifluoride", "adsorbate_formula": "ClF3", "surface": "a free monolayer of WS₂", "series": ["Adsorption of fluorinating gases on a free monolayer of WS₂, changing the gas", "Adsorption of the compounds MF3 on a free monolayer of WS₂, changing the central atom M", "Adsorption of ClF3 on layered materials, changing the material"], "definition": "The energy of the slab with one adsorbate, less those of the relaxed clean slab and the free adsorbate, so that a negative one means binding. It has no zero-point, thermal or spin–orbit term.", "method": "Plane-wave PAW DFT, with a dipole correction and Gaussian smearing of 0.01 eV, extrapolated to none. r²SCAN+rVV10 relaxed the slabs at a cutoff of 570 eV with a shifted 2×2 mesh. rev-vdW-DF2, RPBE-D3, HSE06-D3 and ωB97M-V are self-consistent single points on those structures, at 510 eV (570 for ωB97M-V). D3 is the dftd3 library's, with zero damping for RPBE and Becke–Johnson damping for HSE06. The free adsorbate is in a box, at Γ. The DFT code's cutoffs are the middle of a smooth edge, and its single points have its search for lower electronic states. The slab's runs have no spin, and that with the adsorbate was tested for a magnetic state.", "slab": "The sheet has the bulk crystal's lattice, and one atom is held so that it can't drift. Its cell has 32 S and 16 W, and one adsorbate on one side, which is 0.72 per nm².", "search": "The learned potential PET-MAD with D3 and another learned potential proposed poses from 208 starts and 48 further moves. DFT took a few steps in 10 trials, and went on to relax 4. The search was for the whole molecule, and didn't look for its reactions, whose products may lie much lower. Starts were put in contact, so a barrier may lie between the gas and a structure here.", "known_errors": "Against 9 measured energies of hydrocarbons, N₂ and CO on graphite or graphene, r²SCAN+rVV10 passed our check. It missed them by 0.01 eV on average (3% of their mean), and changes between like cases by 0.02 eV (7%). The other methods' errors in the energies were 6% in rev-vdW-DF2 and 6% in RPBE-D3. None of those adsorbates had Cl or F, so this case counts as unchecked. In 76 adsorptions of molecules on silicon and, less often, its oxide and nitride, mostly weak ones, the mean differences from our values corrected to CCSD(T) were 8% (0.05 eV) for r²SCAN+rVV10, 10% for rev-vdW-DF2, 12% for ωB97M-V, 15% for RPBE-D3 and 17% for HSE06-D3. In 70 random cases, two searches that were at least as thorough as this one differed by over 0.05 eV in five (by up to 1.2 eV, or about 50%), and in a sixth only one of them found a minimum with the molecule whole. So a lower structure is missed in a few per cent or more. In 25 cases, 1.3 to 2 times the area moved the energy by 0.02 eV on average (1%), and 0.19 at most. In 27 cases on nine crystalline faces, a slab half as thick again moved it by 0.01 eV on average (1%) and 0.08 at most, but on rutile TiO₂(110) the thickness moved it by up to 0.3 eV (12%).", "adsorption_energy_eV": {"r²SCAN+rVV10": -0.37, "rev-vdW-DF2": -0.39, "RPBE-D3": -0.34, "HSE06-D3": -0.33, "ωB97M-V": -0.21}, "agreement": "The 5 functionals agree on the sign. They span 0.18 eV, or 49% of r²SCAN+rVV10's value.", "in_r²SCAN+rVV10": {"geometry": {"about": "A bond here is a distance within 0.4 Å of the sum of two covalent radii, or 0.3 Å with H.", "binding": "No atom of it is within bonding distance of the surface, and it has no ordinary hydrogen bond.", "pair_that_comes_nearest_to_a_bond_ang": {"adsorbate Cl to surface S": 2.83}, "height_of_its_lowest_Cl_over_the_outermost_S_ang": 2.73, "its_most_changed_bonds_free_and_adsorbed_ang": {"Cl–F": [[1.614, 1.643], [1.713, 1.738], [1.713, 1.738]]}, "largest_move_in_the_slab_but_for_H_ang": {"S": 0.01}, "shortest_distance_to_its_periodic_images_ang": 9.21}, "parts_of_the_energy_eV": {"straining_the_slab": 0.0, "straining_the_adsorbate": 0.03, "joining_the_two_in_those_shapes": -0.4}, "rVV10's_term_within_the_whole_eV": -0.2, "bader_charges_e": {"net_on_the_adsorbate's_atoms": -0.15}, "dipole_of_the_free_adsorbate_debye": 0.57, "shift_of_the_vacuum_level_on_adsorption_eV": 0.41, "vibrations": {"about": "Harmonic and unscaled. The slab is fixed. Modes against the surface are rough, and those under 100 cm⁻¹ aren't listed.", "free_per_cm": [741, 699, 522, 418, 326, 309], "adsorbed_per_cm": [645, 642, 500, 370, 342, 298, 105], "change_of_zero_point_energy_on_adsorption_eV": 0.01}, "structure": {"about": "In Å, from the slab's nearest atom, with z along the outward normal.", "cell_ang": [[12.682, 0.0, 0.0], [-6.341, 10.983, 0.0], [0.0, 0.0, 24.0]], "adsorbate": ["Cl -0.62 -0.36 2.74", "F 0.23 -1.87 2.78", "F -1.05 -0.60 4.31", "F -1.50 1.14 2.78"], "nearest_atoms_of_the_slab": ["S 0.00 0.00 0.00", "S 1.59 -2.75 0.02", "S -1.58 2.75 0.02", "S -1.59 -2.75 0.02", "S -3.17 0.00 0.02", "W 0.00 -1.84 -1.54", "W -1.59 0.92 -1.54", "S 1.59 2.75 0.02", "S 3.18 0.00 0.02", "S 0.00 -5.49 0.02"]}}, "orbital_levels_from_the_vacuum_eV": {"about": "A thin slab's edges differ from a thick crystal's, and may be those of either face. An empty level within 1.2 eV of the vacuum is left out.", "r²SCAN+rVV10": {"clean_slab_over_the_whole_zone": {"highest_filled": -5.95, "lowest_empty": -3.98}, "free_adsorbate": {"highest_filled": -8.42, "lowest_empty": -4.98}, "clean_slab_on_the_mesh": {"highest_filled": -6.01, "lowest_empty": -3.9}, "with_the_adsorbate_on_the_mesh": {"highest_filled": -6.4, "lowest_empty": -4.85, "shares_of_those_on_the_adsorbate": [0.01, 0.81]}}, "HSE06": {"clean_slab_over_the_whole_zone": {"highest_filled": -6.12, "lowest_empty": -3.79}, "free_adsorbate": {"highest_filled": -9.54, "lowest_empty": -4.42}, "clean_slab_on_the_mesh": {"highest_filled": -6.19, "lowest_empty": -3.69}, "with_the_adsorbate_on_the_mesh": {"highest_filled": -6.57, "lowest_empty": -4.42, "shares_of_those_on_the_adsorbate": [0.0, 0.78]}}}, "runs_below": "They are those on the slab with its adsorbate, and any that ran out of memory. The references' had like inputs, and are left out with their warnings. The first steps were stopped after six on purpose, which the DFT code can call a failure.", "run_times": ["relaxations with a learned potential, and not DFT (52 atoms): 15 s on one shared H100.", "search for poses with the learned potential PET-MAD-S 1.6.0 and D3 (52 atoms): 624 s on 16 vCPUs (AMD EPYC).", "r²SCAN+rVV10 first steps from several poses in the DFT code, 3 runs (52 atoms): 212 to 414 s each on 8 vCPUs (AMD EPYC).", "r²SCAN+rVV10 relaxation, 2 runs (52 atoms): 69 to 189 s each on 8 vCPUs (Intel Xeon).", "r²SCAN+rVV10 forces at displaced structures, for vibrations, in the DFT code (52 atoms): 1,242 s on 8 vCPUs (Intel Xeon).", "r²SCAN+rVV10 single point, 2 runs (52 atoms): 189 to 308 s each on 8 vCPUs (AMD EPYC).", "rev-vdW-DF2 and RPBE single points (52 atoms): 50 s on 8 vCPUs (AMD EPYC).", "HSE06 single point (52 atoms): 863 s on 8 vCPUs (Intel Xeon).", "run in the DFT code that needed more memory: 1,622 s on 8 vCPUs (AMD EPYC).", "ωB97M-V single point (52 atoms): 1,749 s on 16 vCPUs (AMD EPYC)."]}